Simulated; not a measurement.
{"formula": "EuV2O6", "space_group": "C2/m", "property": "electric field gradients and quadrupole couplings", "method": {"name": "r²SCAN", "program": "dft", "known_error": "In our tests on 74 crystals, none a known magnet or with a U, 83 quadrupole couplings lay typically 10% from the measured ones, but small ones can be far off, and in four salts with nearly degenerate d orbitals Fe's Mössbauer splittings were mostly 1.6 to 3 times too large."}, "notes": ["The gradients are for atoms at rest. Vzz is the tensor's principal value of largest size. A coupling is the size of eQVzz/h, for the isotope's tabulated quadrupole moment Q (Stone, IAEA, INDC(NDS)-0833, 2021). A site's number counts its element's sites in the structure's order.", "Spin–orbit coupling is left out, which can move the gradients at and beside Eu. In our tests it moved some heavy elements' by next to nothing, and Bi's in Bi₂Se₃ by over half.", "The gradients are those of the magnetic state, whose order, uneven filling of the orbitals or slight distortion can give a site a gradient or an asymmetry that the structure's symmetry forbids. Where it makes a site's atoms differ, the largest is given. An NQR line leaves out the hyperfine field of that order, which would split it.", "The remaining notes are on the crystal's structure and ground state.", "r²SCAN can make the volume of a compound of divalent Eu 5% too small. It also binds trivalent Eu too weakly, by about 0.6 eV for each Eu atom beyond its usual error, in our test against measurement.", "r²SCAN can choose the wrong magnetic order in a metal."], "caution": "Some of these results are doubtful; see the notes after them.", "values": {"sites": {"Eu": {"Vzz_1e21_V_per_m2": null}, "V": {"Vzz_1e21_V_per_m2": -3.62, "asymmetry": 0.6, "Vzz_axis": "at 83° to its shortest bond (to O)", "isotope": "51V", "quadrupole_coupling_size_MHz": 4.55, "highest_NQR_line_MHz": 0.938}, "O1": {"Vzz_1e21_V_per_m2": -2.59, "asymmetry": 0.55, "isotope": "17O", "quadrupole_coupling_size_MHz": 1.6, "highest_NQR_line_MHz": 0.457}, "O2": {"Vzz_1e21_V_per_m2": -4.46, "asymmetry": 0.74, "isotope": "17O", "quadrupole_coupling_size_MHz": 2.76, "highest_NQR_line_MHz": 0.763}, "O3": {"Vzz_1e21_V_per_m2": -2.53, "asymmetry": 0.22, "isotope": "17O", "quadrupole_coupling_size_MHz": 1.57, "highest_NQR_line_MHz": 0.466}}}, "structure": {"cell": {"a": 10.431, "b": 3.718, "c": 7.048, "beta": 104.35}, "sites": [["Eu", "2a", 0, 0, 0], ["V", "4i", 0.2388, 0, 0.6668], ["O", "4i", 0.0972, 0, 0.7248], ["O", "4i", 0.2361, 0, 0.3898], ["O", "4i", 0.3655, 0, 0.8769]], "relaxed_in": "r²SCAN", "starting_structure": "a guess, made by putting other elements into another crystal's structure, and relaxing or resizing it with learned potentials"}, "ground_state": {"method": "r²SCAN", "program": "dft", "energy_above_hull_meV_per_atom": 23, "magnetic_order": "ferromagnetic"}, "notes_on_the_results": {"notes": ["In 10²¹ V/m², Vzz comes out as +11.6 (asymmetry 0.67) at Eu. That isn't given as a value, since the f shell isn't half full, and this calculation can't be relied on for which of its orbitals are filled.", "By Löwdin's projections, V's d orbitals hold 3.23 electrons, and dxy + dx²−y² − (dxz + dyz)/2 − dz² is −0.06, with z along the axis of Vzz. These counts move charge from anions to cations, so they compare only between sites with like neighbours, and to about 0.03 electron. A positive imbalance makes Vzz more positive, but uneven p orbitals, which aren't counted, often outweigh it.", "At O1, O2 and O3, a coarser mesh of k-points may change the gradient by up to a quarter, or by 0.04 × 10²¹ V/m² where it is small.", "The remaining notes are on the crystal's structure and ground state.", "Another structure of this formula, one built by analogy with a form of SrV₂O₆, in space group Pnma, lies 7 meV per atom below the crystal.", "Its Eu has a moment of about 6 μB, which marks it as trivalent, or nearly so. The real trivalent ion has no moment in its ground state, since its orbital moment, which is left out here, cancels its spin. r²SCAN also puts its one empty majority-spin 4f level at or just above the Fermi level, which closes any real gap or makes it far too narrow.", "r²SCAN puts europium's filled 4f states too high, which often closes a gap, and then makes its magnetic order unreliable. In that functional the crystal's electrons nearly fill whole bands, so the real one may well be a semiconductor."]}, "run_times": {"this_property": ["r²SCAN single point with electric field gradients, 2 runs (9 atoms, spin-polarised): 56 s (1,600 k-points) and 2.1 min (3,240 k-points) on 16 vCPUs (AMD EPYC).", "r²SCAN single point (9 atoms, 960 k-points, spin-polarised): 52 s on 16 vCPUs (AMD EPYC).", "Together these used 62 vCPU-minutes."]}}